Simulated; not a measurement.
{"formula": "KTaO3", "space_group": "Pm-3m", "property": "an insulator's onset of absorption, refractive index and limiting solar efficiency", "method": {"name": "an absorption spectrum, starting from the crystal as relaxed in r²SCAN", "program": "dft", "settings": {"gap": "own", "wavelength": 589, "thickness": 500}, "run_in": "r²SCAN", "by_quantity": ["optical gap: r²SCAN with independent particles and r²SCAN's gap, where absorption reaches 1 per μm; by direct transitions alone, 0.66 eV above the indirect gap", "birefringence: r²SCAN with independent particles and r²SCAN's gap, at 589 nm; in size", "birefringence: r²SCAN with independent particles and r²SCAN's gap, at long wavelengths; in size", "electronic permittivity: r²SCAN with independent particles and r²SCAN's gap", "refractive index: r²SCAN with independent particles and r²SCAN's gap, at 589 nm", "refractive index: r²SCAN with independent particles and r²SCAN's gap, at long wavelengths"], "in_general": "Direct transitions are summed as independent particles, usually on r²SCAN's bands, and all are moved by one shift, to the chosen method's least direct gap. Excitons, local fields, phonons and spin–orbit coupling are left out. Abbe numbers are typically a quarter too high, and absorption near the edge is often only half the measured. The DFT code gives the shifted dielectric function and the gap's transitions, from few k-points, since it interpolates by k·p theory. Our own scripts work out the absorption, indices, Kane energy and a film's limiting efficiency under NREL's ASTM G173 spectrum."}, "values": {"photon_energy_at_which_absorption_reaches_1_per_μm_in_eV": "3.28 (by direct transitions alone, 0.66 eV above the indirect gap)", "height_of_the_onset_of_absorption_above_the_band_gap_in_eV": 0.66, "Kane_energy_of_the_transition_across_the_least_direct_gap_in_eV": 1.79, "spread_of_the_onset_of_absorption_between_polarisations_in_eV": 0, "absorption_coefficient_at_589_nm_in_per_μm": 0, "limiting_solar_efficiency_of_a_film_500_nm_thick_in_%": 1.8, "refractive_index_at_589_nm": 2.33, "refractive_index_at_589_nm_if_that_lies_below_the_direct_gap": 2.33, "long-wave_refractive_index_by_independent_particles": 2.21, "electronic_permittivity_by_independent_particles": 4.9, "birefringence_at_589_nm": 0, "birefringence_at_589_nm_if_that_lies_below_the_direct_gap": 0, "long-wave_birefringence_by_independent_particles": 0, "Abbe_number": 12.4}, "structure": {"cell": {"a": 3.99}, "sites": [["K", "1a", 0, 0, 0], ["Ta", "1b", 0.5, 0.5, 0.5], ["O", "3c", 0, 0.5, 0.5]], "relaxed_in": "r²SCAN", "starting_structure": "a measured one from the Crystallography Open Database"}, "notes_on_the_results": {"notes": ["Optical spectrum by independent particles, in the DFT code with r²SCAN, without excitons, local fields, phonons or spin–orbit coupling. The least direct gap is the same as in r²SCAN, 3.26 eV. The band gap in r²SCAN is 2.62 eV, and without phonons nothing is absorbed between the two.", "The transition across r²SCAN's least direct gap, at Γ, is allowed: its Kane energy 2|p|²/m is 1.79 eV, as a mean over polarisations. Both ends of the gap are degenerate there, and the Kane energy is for one state at one end, summed over those at the other. If their numbers differ, that one state is at the end with fewer.", "Averaged over polarisations, absorption reaches 1 per μm (10⁴ cm⁻¹) at 3.28 eV, which is 0.66 eV above the band gap of 2.62 eV, and 10 per μm at 3.53 eV. At 589 nm (2.10 eV) there is none.", "Up to 10 eV, the mean ε₂ has a peak of 6.4 at 6.5 eV.", "With the ions held, the mean permittivity is 4.90 in the static limit, for a long-wave index of 2.21. At 589 nm the refractive index is 2.33. The index rises by 0.1079 from 656 to 486 nm, for an Abbe number of 12.4.", "Sunlight (AM1.5G) offers 4.8 mA/cm² above the band gap of 2.62 eV, of which a film 500 nm thick on a mirror, with no reflection at its front, absorbs 0.9 by direct transitions. With only the radiative loss of a perfect absorber with that gap, the film's efficiency would be 1.8%."]}, "run_times": {"this_calculation": ["r²SCAN single point with independent-particle optics, 2 runs (5 atoms, 256 k-points): 3 s (1 k-point for the optics, 14 empty bands) and 6 s (20 empty bands) on 4 vCPUs (AMD EPYC)."]}}